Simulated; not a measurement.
{"formula": "GdTaO4", "space_group": "P2/c", "property": "surface energy and band edges", "of": {"face": "(1 1 -1)", "termination": "O, with 2 O at 0.22 Å beneath it as cut"}, "method": {"name": "r²SCAN on a slab, with HSE06 for the band edges that are marked so", "program": "dft", "known_error": "Magnets with a gap are untested, and on ten faces of other crystals ionisation energies were on average 0.8 eV too low in r²SCAN and 0.4 eV off in HSE06, and up to 1.7 and 1.1 too low."}, "notes": ["The slab was started in the crystal's magnetic order, and no other was tried at the face.", "The band edges are the crystal's own, and leave out the face's states in the gap.", "The moments are sizes, for each element's outermost atoms, however deep those lie. Each is within a sphere whose radius is about 0.4 of its atom's shortest bond, so a change in that bond at the face changes the value by that alone.", "The cut breaks 8.4 Gd–O (2.36 to 2.39 Å) and 4.2 Ta–O (1.98 Å) bonds per nm², for the two new faces together.", "The slab's atoms weren't shaken in DFT, so any distortion that orders the orbitals at the face may have been missed. In our tests with a U on six faces whose ions have a choice of orbitals, shaking lowered two surface energies, by 12 and 23%.", "The slab is bare and stoichiometric. A learned potential (PET-OMat, with Tb for Gd) chose its cut and starting positions, from which r²SCAN relaxed it, with its middle held. A reconstruction may have been missed.", "The values leave out spin–orbit coupling.", "The remaining notes are on the crystal's structure and ground state.", "In a wide-gap oxide of Ti, V, Nb, Ta, Mo or W, the gap in r²SCAN is typically 0 to 15% below the measured edge of absorption, by our tests.", "r²SCAN can choose the wrong magnetic order, or give one to a crystal that really has none."], "values": {"surface_energy_J_per_m2": 0.92, "ionisation_energy_eV": 7.4, "electron_affinity_eV": 2.9, "ionisation_energy_hse06_eV": 8.16, "electron_affinity_hse06_eV": 2.49, "gap_at_face_eV": 4.27, "filled_surface_states_above_valence_top_eV": 0.24, "tensile_surface_stress_averaged_over_directions_N_per_m": 2.3, "outer_atoms_move_out_from_slab_middle_A": {"O": 0.08}, "moment_within_spheres_of_topmost_atoms_μB": {"Gd": 6.85}, "their_moment_within_spheres_in_the_crystal_μB": {"Gd": 6.87}}, "structure": {"cell": {"a": 5.167, "b": 5.514, "c": 5.356, "beta": 96.68}, "sites": [["Gd", "2e", 0, 0.2342, 0.25], ["Ta", "2f", 0.5, 0.6914, 0.25], ["O", "4g", 0.2534, 0.0876, 0.604], ["O", "4g", 0.2713, 0.437, 0.9921]], "relaxed_in": "r²SCAN", "starting_structure": "a calculated one from the Materials Project", "slab": {"atoms": 72, "thickness_A": 19.2, "surface_cell": {"a": 7.0, "b": 7.56, "gamma": 116.4}}}, "ground_state": {"method": "r²SCAN", "program": "dft", "energy_above_hull_meV_per_atom": 0, "magnetic_order": "antiferromagnetic"}, "run_times": {"this_property": ["The learned potential PET-OMat, first guess at the structure, which DFT may not use (12 atoms): 10 s on 4 vCPUs (Intel Xeon).", "The learned potential PET-OMat, screening and relaxations of candidate slabs, 3 runs (at most 96 atoms): from 94 s (1 face) to 4.7 min (12 faces) on 16 vCPUs, summing to 8.0 min.", "r²SCAN relaxation in a fixed cell, 6 runs (spin-polarised, cell with vacuum): from 1.7 min (24 atoms, 12 k-points, 5 steps) to 17 min (48 atoms, 9 k-points, 7 steps) on 16 vCPUs, summing to 46 min.", "r²SCAN single point, 8 runs (spin-polarised, cell with vacuum): from 23 s (24 atoms, 9 k-points) to 3.4 min (72 atoms, 9 k-points) on 16 vCPUs, summing to 11 min.", "r²SCAN single point, 4 runs (spin-polarised): from 29 s (12 atoms, 72 k-points) to 51 s (24 atoms, 9 k-points, cell with vacuum) on 4 vCPUs (AMD EPYC), summing to 2.8 min.", "r²SCAN single point with band energies, 3 runs (spin-polarised, cell with vacuum): from 2.8 min (36 atoms, 16 k-points, bands at 38 k-points) to 9.4 min (72 atoms, 9 k-points, bands at 20 k-points) on 16 vCPUs (AMD EPYC), summing to 16 min.", "r²SCAN single point with band energies, 2 runs (12 atoms, bands at 1 k-point, spin-polarised): 29 s (36 k-points) and 36 s (54 k-points) on 4 vCPUs (Intel Xeon).", "HSE06 single point with band energies (12 atoms, 36 k-points, bands at 5 k-points, spin-polarised): 1.7 min on 16 vCPUs (AMD EPYC).", "HSE06 single point, 3 runs (spin-polarised, cell with vacuum): from 6.3 min (24 atoms, 9 k-points) to 41 min (48 atoms, 4 k-points) on 16 vCPUs, summing to 55 min.", "Together these used 37 vCPU-hours.", "These runs were for 3 cuts of its faces together."]}}